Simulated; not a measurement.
{"formula": "AgBi2F8", "space_group": "C2/m", "property": "orbital make-up of the electronic states", "method": {"name": "r²SCAN, with Löwdin's projections of the states", "program": "our DFT code", "known_error": "In our tests on 61 crystals, our DFT code and VASP agreed within 0.05 eV on a centre and 1 point on a share nine times in ten, but another choice of orbitals often changes a share by 10 to 60% of itself, and typically moves a centre by 0.1 eV, or by 0.3 for an early metal's d and 0.7 for a metal's p."}, "notes": ["Our DFT code projects the states on free atoms' orbitals, made orthogonal by Löwdin's method, and our own script averages over energy, so counts and shares are approximate.", "A shell's centre is the mean energy of the middle 80% of its filled states, over all its element's atoms, and its marks are the means around their 10% and 90% points. Its count includes its share of the bonds, so a formally empty shell has one too.", "What a shell has below the lowest energy that is counted, as in the 2s bands of N, O and F, is left out, so its count can be short.", "Energies are from the valence-band top, and states are counted down to −12 eV, or −17 for Bi 6s. A shell may have gaps between its marks, so its centre is a mean and needn't be a level. Weight in a distant band can pull a mark far out, and the centre too.", "The shares of the highest filled and the lowest empty state are means over any states that are degenerate with them. Those within 0.3 eV can differ, since a flatter band nearby can outweigh that state.", "The rest of the states lies in shells that aren't named, such as most elements' outer s, or in no orbital, as between the atoms. Most metals' empty p shells aren't projected on, so their neighbours' counts and shares take in part of that weight.", "These states are calculated without spin–orbit coupling, which would split Bi 6p.", "The remaining notes are on the crystal's structure and ground state.", "r²SCAN can choose the wrong magnetic order, or give one to a crystal that really has none."], "caution": "The crystal's structure or ground state is in some doubt; see the notes after the results.", "structure": {"cell": {"a": 7.076, "b": 10.214, "c": 4.457, "beta": 108.05}, "sites": [["Ag", "2a", 0, 0, 0], ["Bi", "4h", 0, 0.308, 0.5], ["F", "4g", 0, 0.2183, 0], ["F", "4i", 0.3151, 0, 0.1731], ["F", "8j", 0.1977, 0.1392, 0.6066]], "relaxed_in": "r²SCAN", "starting_structure": "a calculated one from the Alexandria database"}, "values": {"filled_shells": {"Ag 4d": {"electrons_per_atom": 9.3, "centre_eV": -2.1, "lower_mark_eV": -4.4, "upper_mark_eV": -0.8}, "Bi 6s": {"electrons_per_atom": 1.9, "centre_eV": -7.17, "lower_mark_eV": -9.3, "upper_mark_eV": -0.4}, "Bi 6p": {"electrons_per_atom": 1.0, "centre_eV": -3.95, "lower_mark_eV": -4.9, "upper_mark_eV": -2.0}, "F 2p": {"electrons_per_atom": 5.6, "centre_eV": -2.68, "lower_mark_eV": -4.5, "upper_mark_eV": -1.1}}, "shares_within_0.3_eV_of_the_valence_band_top_percent": {"F 2p": 64, "Bi 6s": 17, "Ag 4d": 16, "Bi 6p": 1, "the rest": 1}, "shares_within_0.3_eV_of_the_conduction_band_bottom_percent": {"Ag 4d": 57, "F 2p": 38, "Bi 6s": 2, "Bi 6p": 1, "the rest": 3}, "shares_of_the_highest_filled_state_percent": {"F 2p": 65, "Bi 6s": 24, "Ag 4d": 7, "Bi 6p": 3, "the rest": 1}, "shares_of_the_lowest_empty_state_percent": {"Ag 4d": 53, "F 2p": 38, "Bi 6s": 4, "Bi 6p": 2, "the rest": 2}}, "ground_state": {"method": "r²SCAN", "program": "our DFT code", "energy_above_hull_meV_per_atom": 80, "magnetic_order": "antiferromagnetic"}, "notes_on_the_results": {"notes": ["The remaining notes are on the crystal's structure and ground state.", "Without a U, the gap in r²SCAN of a compound with moments on an open d shell can be several times too narrow."]}, "run_times": {"this_property": ["Our DFT code, r²SCAN single point with density of states (22 atoms, 100 k-points, 700-point k-mesh for the density of states, spin-polarised): 43 s on 16 vCPUs (AMD EPYC)."]}}